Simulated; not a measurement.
{"fragment": "MoCl5", "formula": "MoCl5", "face": "Mo(321)", "about": "Part of a network of reactions for the thermal atomic layer deposition of Mo on itself. The slab was cut from the crystal at rev-vdW-DF2's lattice (a = 3.149 Å), and is 8.2 Å thick, with its lowest 45% of atoms held. It has narrow (110) terraces, between close-packed steps. In rev-vdW-DF2's tests of this slab with Cl, CO and an adatom, a finer k-mesh than the energies' moved an energy of adsorption by up to 0.02 eV (0.9%), a wider cell (where the site was the same) by 0.010 eV (0.5%), and more held layers by 0.007 eV (0.4%), where the percentages are of those energies' mean size.", "method": "Plane-wave PAW DFT. rev-vdW-DF2 made the structures and vibrations, from starts that learned potentials proposed, and r²SCAN+rVV10, optB88-vdW and RPBE are single points on those structures. optB88-vdW is close kin to rev-vdW-DF2, so their agreement shows little, and RPBE has no dispersion, so it binds large fragments too weakly. A star marks what is adsorbed. Each fragment is alone in its cell on a clean face, where a film that grows is crowded and rough. Energies are electronic, with no zero-point energy unless they say so. The slab is Mo66, with its lowest 30 atoms held, in a cell of 1.11 nm² by 25 Å, with a dipole correction. Its k-mesh is 2×2 shifted for structures and 3×3 for energies, which are extrapolated from a Gaussian smearing of 0.2 eV. Each energy had a search for lower electronic states. rev-vdW-DF2's also tested for a magnet, and the other methods have spin only where it found one. Free molecules and solids were relaxed in rev-vdW-DF2 too, in cells and meshes of their own, and each method has one cutoff for them and the slab. Atoms count as bonded within 1.22 times the sum of their covalent radii plus 0.1 Å, and hollows of different stacking aren't told apart. Wavenumbers are with the slab held still, so by the reduced mass the stretch of a bond to one of its atoms is too low, by up to about half where that atom is much the lighter.", "search": "The learned potential PET-MAD relaxed 112 starts, which were made by bringing the free molecule down onto the face, and as that could put its centre on the slab, 72 more that were docked. It then tried 96 changes to the lowest. Another learned potential relaxed 144 more starts. DFT relaxed 6 of the proposed structures. Its state came from none of those searches' starts, but from a second search or a saddle's descent.", "known_errors": ["Against 9 binding energies of H, O and small molecules on Ru, Rh and Ir, derived from measurements, the mean absolute error was 0.33 eV (29% of the mean size) in rev-vdW-DF2, 0.49 (43%) in r²SCAN+rVV10, 0.33 (29%) in optB88-vdW and 0.29 (25%) in RPBE. In rev-vdW-DF2, all of them were too strong. RPBE's error is mostly that of NH₃ and two alkanes, which it binds too weakly or not at all. In rev-vdW-DF2, 7 differences between them of over 0.2 eV (0.61 on average) were 25% off, and 100% had the right sign. So rev-vdW-DF2 missed our pass mark (0.2 eV and 25%, with differences under 50% off and 85% right in sign). Trends between faces are barely tested. No measured case had a halogen, a precursor or a large ligand, or was on Mo or a compound.", "In all 26 whole reactions that were checked against tabulated enthalpies (of metal halides, carbonyls and RuO₄), all four methods put the way from the gaseous precursor to the film too far uphill, by a mean 1.6 to 1.9 eV a molecule (47% to 57% of the mean size). Their spread doesn't show this error, and how it's shared among the steps is unknown.", "A random 75 early fragments were searched again, about three times as hard and from another seed. In rev-vdW-DF2 that found a state over 0.1 eV lower (3% of a mean formation energy) in 6 of them, by at most 0.8 eV. The larger ones among them had had about 50 to 65 starts on PET-MAD, where later ones have 112."], "first_starts_that_became_something_else_on_PET-MAD": {"MoCl2* + 3 Cl*": 34, "MoCl4* + Cl*": 26, "MoCl* + 4 Cl*": 22, "MoCl3* + 2 Cl*": 17}, "adsorption_energy_eV": {"reaction": "MoCl5(g) → MoCl5*", "unpaired_electrons_in_the_gas": 1, "rev-vdW-DF2": -7.03, "r²SCAN+rVV10": -7.63, "optB88-vdW": -6.9, "RPBE": -4.84, "range": "2.79 eV, 42% of their mean size (0.73 eV without RPBE)", "signs": "agree"}, "formation_energy_eV": {"reaction": "Mo(solid) + 5 HCl(g) → MoCl5* + 2.5 H2(g)", "rev-vdW-DF2": -7.69, "r²SCAN+rVV10": -8.4, "optB88-vdW": -7.92, "RPBE": -5.33, "range": "3.07 eV, 42% of their mean size (0.71 eV without RPBE)", "signs": "agree"}, "desorption": {"about": "Whole, by detailed balance with an ideal gas, assuming that every collision sticks with no barrier, on 15 sites a nm². It may react sooner. The adsorbate's atoms vibrate harmonically on a rigid slab, with imaginary modes and those under 50 cm⁻¹ raised to that, which understates the entropy of what is loosely bound.", "°C": [200, 300, 400], "rev-vdW-DF2_zero_point_change_on_adsorbing_eV": 0.02, "free_energy_of_adsorption_at_10_Pa_eV": {"rev-vdW-DF2": [-5.58, -5.29, -5.01], "r²SCAN+rVV10": [-6.18, -5.9, -5.61], "optB88-vdW": [-5.45, -5.17, -4.88], "RPBE": [-3.39, -3.1, -2.82]}, "log10_rate_constant_per_s": {"rev-vdW-DF2": [-55.7, -42.9, -33.9], "r²SCAN+rVV10": [-62.2, -48.2, -38.4], "optB88-vdW": [-54.4, -41.8, -32.9], "RPBE": [-32.4, -23.6, -17.5], "range": [29.8, 24.6, 20.9], "range_without_RPBE": [7.8, 6.4, 5.5]}}, "in_rev-vdW-DF2": {"bonded": "Mo to 4 Mo; Cl to 2 Mo (×4)", "bonds_to_the_slab_Å": {"Mo1–Mo(s)": [2.67, 2.69, 3.02, 3.21], "Cl2–Mo(s)": [2.5, 2.78], "Cl4–Mo(s)": [2.48, 2.59], "Cl5–Mo(s)": [2.43, 2.54], "Cl6–Mo(s)": [2.41, 2.68]}, "own_bonds_Å": {"Mo1–Cl2": 2.53, "Mo1–Cl3": 2.4, "Mo1–Cl4": 2.54, "Mo1–Cl5": 2.58, "Mo1–Cl6": 2.58}, "bader_charge_e": -1.78, "bader_charges_e": {"Mo1": 0.98, "Cl2": -0.58, "Cl3": -0.53, "Cl4": -0.57, "Cl5": -0.55, "Cl6": -0.55}, "work_function_eV": {"clean": 4.45, "with_it": 5.23}, "d_band_centre_of_the_bonded_atoms_when_clean_eV": -0.19, "largest_move_of_a_slab_atom_Å": 0.17, "wavenumbers_cm-1": "38 55 71 77 116 124 128 136 149 181 197 225 231 243 256 272 280 313", "poses_and_their_eV_above_it_on_the_structures_mesh": [["Mo to 4 Mo; Cl to 2 Mo (×4)", 0.0], ["Mo to 4 Mo; Cl to 2 Mo (×3); Cl to 1 Mo", 0.43], ["Mo to 3 Mo; Cl to 1 Mo; Cl to 2 Mo (×3)", 0.45], ["Mo to 3 Mo; Cl to 2 Mo (×3); Cl to 1 Mo", 0.45]], "structure_Å": "Mo1 0.00 0.00 1.32; Cl2 0.19 2.51 1.56; Cl3 0.39 0.19 3.68; Cl4 2.54 0.07 1.42; Cl5 0.11 -2.48 2.01; Cl6 -2.40 -0.38 2.19; Mo(s) -1.49 0.73 -1.43; Mo(s) 0.50 -1.13 -1.43; Mo(s) 1.41 1.26 -0.59; Mo(s) -1.51 -1.87 0.16; Mo(s) -0.53 3.22 -0.73; Mo(s) 3.52 -0.61 -0.76; Mo(s) 0.53 -3.82 0.03; Mo(s) -3.47 -0.01 0.07"}, "doubts": ["Some of these results are doubtful; see the notes after them."], "notes_on_the_results": {"doubts": ["In DFT 2 of its 6 starts didn't stay whole, and the lowest of those became MoCl* + 4 Cl*, so this minimum may be a high and short-lived one, whose energy is no guide to how strongly the face binds it."]}, "run_times": ["a search for a fragment's poses with the learned potential PET-MAD (72 atoms): 1,555 s on 16 vCPUs (AMD EPYC).", "relaxations with a learned potential, and not DFT (72 atoms): 25 s on one shared H100.", "rev-vdW-DF2 relaxation of a slab, 7 runs (66 to 72 atoms): 29 to 349 s each on 16 vCPUs (AMD EPYC, Intel Xeon).", "rev-vdW-DF2 single point on a slab, with a search for lower electronic states, 3 runs (66 to 72 atoms): 16 to 449 s each on 16 vCPUs (AMD EPYC).", "r²SCAN+rVV10 single point on a slab, with a search for lower electronic states, 2 runs (66 to 72 atoms): 117 to 236 s each on 16 vCPUs (AMD EPYC).", "optB88-vdW single point on a slab, with a search for lower electronic states, 2 runs (66 to 72 atoms): 36 to 65 s each on 16 vCPUs (AMD EPYC).", "RPBE single point on a slab, with a search for lower electronic states, 2 runs (66 to 72 atoms): 34 to 71 s each on 16 vCPUs (AMD EPYC).", "rev-vdW-DF2 force constants of an adsorbate by finite differences in the DFT code (72 atoms): 692 s on 16 vCPUs (AMD EPYC)."]}